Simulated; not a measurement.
{"formula": "Cu2HgSiS4", "space_group": "Pmn2_1", "property": "dielectric response", "method": {"name": "r²SCAN perturbation theory, at 0 K", "program": "dft", "known_error": "In our tests against measurements, in r²SCAN, electronic permittivities over 5, in transition metals' compounds, were typically 16% too high (12 crystals), and static ones under 20 in those compounds were 13% off (10, mostly measured at room temperature)."}, "notes": ["In our tests on crystals that have gaps under 1.5 eV and no Pb or Bi, the electronic permittivity was up to 40% off.", "Our six compounds of Cu had electronic permittivities 15 to 38% too high.", "The indices and the reflectance, at normal incidence, hold well below the gap and above the vibrations, and the polarisability is by Clausius and Mossotti's relation. A single permittivity is a mean over directions, and the single index and the reflectance follow from the mean electronic permittivity. The principal indices are listed lowest first, and the birefringence is their spread.", "Tensors have x along a and y in the plane of a and b, and a Born tensor is that of the atom at its site's listed position, with a row for each direction of the field. An element's sites are numbered in the structure's order.", "The listed frequencies are harmonic, at Γ and transverse, with each degenerate set given once. Stability away from Γ wasn't calculated.", "The static permittivity is for a cell that keeps its shape, so it leaves out any part from a piezoelectric strain.", "The values leave out spin–orbit coupling.", "The remaining notes are on the crystal's structure and ground state.", "r²SCAN puts Cu's and Ag's filled d levels too high, so such a compound's gap is typically 0.6 to 1.1 eV too narrow, and can close."], "values": {"static_permittivity": 12.5, "electronic_permittivity": 8.08, "ionic_permittivity": 4.44, "refractive_index": 2.84, "principal_refractive_indices": [2.753, 2.856, 2.919], "birefringence": 0.166, "reflectance_below_the_gap": 0.23, "electronic_polarisability_Å3_per_formula_unit": 25.8, "static_permittivity_tensor": [[15.1, 0, 0], [0, 10.2, 0], [0, 0, 12.3]], "electronic_permittivity_tensor": [[8.16, 0, 0], [0, 7.58, 0], [0, 0, 8.52]], "born_charges_e": [{"site": "Cu", "mean": 0.72, "tensor": [[0.71, -0.05, 0.03], [0.01, 0.71, 0.02], [-0.05, -0.09, 0.74]]}, {"site": "Hg", "mean": 2.6, "tensor": [[2.89, 0, 0], [0, 2.19, -0.08], [0, 0.19, 2.72]]}, {"site": "Si", "mean": 2.92, "tensor": [[3.12, 0, 0], [0, 2.55, 0.38], [0, -0.62, 3.09]]}, {"site": "S1", "mean": -1.71, "tensor": [[-0.91, 0, 0], [0, -2.13, 0.48], [0, 0.75, -2.1]]}, {"site": "S2", "mean": -1.77, "tensor": [[-0.85, 0, 0], [0, -1.66, -0.51], [0, -0.26, -2.8]]}, {"site": "S3", "mean": -1.74, "tensor": [[-2.83, -0.3, -0.26], [-0.11, -1.19, -0.33], [-0.12, -0.21, -1.19]]}], "infrared_active_frequencies_cm-1": [41, 42, 50, 64, 64, 79, 90, 106, 112, 114, 125, 154, 155, 176, 183, 205, 225, 244, 245, 271, 273, 276, 277, 286, 290, 298, 300, 307, 375, 381, 479, 480, 491, 492, 518], "permittivity_that_each_adds": [0.0, 1.2, 0.01, 0.15, 0.35, 0.0, 0.1, 0.0, 0.0, 0.0, 0.01, 0.37, 0.62, 0.26, 0.05, 0.0, 0.03, 0.01, 0.07, 0.01, 0.02, 0.03, 0.05, 0.09, 0.15, 0.04, 0.01, 0.0, 0.02, 0.0, 0.23, 0.32, 0.07, 0.06, 0.1], "other_optical_frequencies_cm-1": [33, 58, 83, 99, 174, 234, 241, 283, 301, 487], "highest_polar_longitudinal_frequency_cm-1": 531}, "structure": {"cell": {"a": 7.611, "b": 6.447, "c": 6.267}, "sites": [["Cu", "4b", 0.2489, 0.1734, 0], ["Hg", "2a", 0, 0.3479, 0.4949], ["Si", "2a", 0, 0.6812, 0.0056], ["S", "2a", 0, 0.3575, 0.0894], ["S", "2a", 0, 0.7117, 0.6648], ["S", "4b", 0.2228, 0.8407, 0.1362]], "relaxed_in": "r²SCAN", "starting_structure": "a calculated one from the Materials Project"}, "ground_state": {"method": "r²SCAN", "program": "dft", "energy_above_hull_meV_per_atom": 0, "magnetic_order": "none"}, "notes_on_the_results": {"notes": ["Of the 4.44 that the ions add to the mean permittivity, 1.20 comes from the vibration at 42 cm⁻¹ (kinetic energy 48% Hg, 36% Cu and 15% S), 0.62 from that at 155 cm⁻¹ (46% S, 29% Cu and 18% Si) and 0.37 from that at 154 cm⁻¹ (42% Cu, 42% S and 14% Si). The polar vibrations' mean frequency, weighted by what each adds and taken over inverse squares, is 71 cm⁻¹.", "The lowest optical vibration's kinetic energy is 89% Hg, and the highest one's 61% Si and 39% S."]}, "run_times": {"this_property": ["r²SCAN DFPT Γ-point phonons, permittivity and Born charges with their ground state (16 atoms, 120 k-points, 1,200-point k-mesh for the field's response in a reduced basis): 18 min on 16 vCPUs (AMD EPYC)."]}}